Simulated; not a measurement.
{"formula": "CaRhGe2", "space_group": "Immm", "property": "optical response and colour of a metal", "method": {"name": "r²SCAN", "program": "dft", "known_error": "In our tests on 21 metals, its reflectance near 633 nm missed the measured one by 4 percentage points in the median, but by 19 to 28 in copper, TiN and AuAl₂, and in an earlier test by 38 in VN."}, "notes": ["The spectrum is that of independent particles, without local fields or spin–orbit coupling. The free electrons' damping isn't calculated, but taken as 0.1 eV. The transitions between bands are smeared by 0.1 eV, and their lifetimes, which would smooth peaks and dips, are left out.", "A reflectance is a flat surface's at normal incidence, and the colour is that of its mirror reflection in daylight. They and ε are means over polarisations. The film is free-standing and has that mean ε, and the sunlight is AM1.5G. The sphere is far smaller than the wavelength, and a value for a range is a mean over photon energy.", "The lowest plasmon is taken as the first energy at which ε₁ rises through zero with an ε₂ under 2, or under 5 if that zero is sharp. The strongest peak of energy loss can lie far higher. Over 8 eV ε₁ often grazes zero, so the plasmon can be many eV wide, and another zero could have counted. Its energy hasn't been tested against measurement."], "values": {"unscreened_plasma_energy_of_free_electrons_eV": 3.25, "least_unscreened_plasma_energy_over_polarisations_eV": 2.11, "polarisation_of_plasmon_and_onset": "along a", "lowest_plasmon_eV": 15.71, "interband_onset_eV": null, "reflectance_percent": {"450 nm": 43, "550 nm": 47, "633 nm": 50, "650 nm": 51}, "permittivity_at_633_nm": {"ε1": -3.2, "ε2": 14}, "interband_ε2": {"0.5 eV": 67, "0.75 eV": 42, "1 eV": 33, "1.25 eV": 25, "1.5 eV": 22, "2 eV": 13, "3 eV": 9.3, "5 eV": 7.9}, "plasmonic_quality_−ε1/ε2_at_633_nm": 0.23, "colour_CIELAB": {"L*": 75, "a*": 0, "b*": 5, "C*": 5}, "sunlight_absorbed_by_an_opaque_piece_percent": 43, "daylight_through_a_10_nm_film_percent": 34, "width_of_hyperbolic_range_eV": 0.0, "absorption_of_a_small_sphere_in_water_um2_per_um3": {"400 to 700 nm": 20, "700 to 1350 nm": 7.1}, "mean_interband_ε2_from_800_to_2500_nm": 36}, "structure": {"cell": {"a": 4.404, "b": 8.857, "c": 15.8}, "sites": [["Ca", "4g", 0, 0.2446, 0], ["Ca", "4i", 0, 0, 0.206], ["Rh", "8l", 0, 0.2506, 0.3507], ["Ge", "4i", 0, 0, 0.4186], ["Ge", "4j", 0.5, 0, 0.0778], ["Ge", "8l", 0, 0.3488, 0.1955]], "relaxed_in": "r²SCAN", "starting_structure": "a calculated one, made by putting other elements into a structure from the Materials Project or the Crystallography Open Database and relaxing it with the learned potential PET-OMat"}, "ground_state": {"method": "r²SCAN", "program": "dft", "energy_above_hull_meV_per_atom": 73, "magnetic_order": "none"}, "notes_on_the_results": {"notes": ["The free electrons' plasma energy is 3.25 eV (4.3 along a, 2.9 along b and 2.1 along c). The plasmon is given for light polarised along a, where the crystal conducts best. That polarisation's ε₁ first rises through zero at 1.90 eV, but with an ε₂ of 8.6 that is too damped to count as a plasmon. The lowest zero that is sharp, or has little loss, is the plasmon at 15.71 eV.", "For light polarised along a, the ε₂ of the transitions between bands is already over 1 at 0.3 eV, the lowest energy that is looked at, so no onset is given. A clear window, in which it stays under 1 just above the plasmon, is looked for only where the plasmon lies under 5 eV.", "At 633 nm, by axis, ε is 0.80 + 8.7i along a, −0.58 + 14i along b and −9.8 + 18i along c. Depending on the polarisation, it reflects 38% along a, 48% along b and 65% along c, a contrast of 27 points.", "The absorption of a small sphere of it in water has no strong, clear peak between 0.5 and 5 eV, but rises to 57 μm² per μm³ by 5 eV. The sphere's plasmon needs ε₁ near −3.5 and a small ε₂.", "From 1.90 eV to 5.59 eV, ε₁ is negative for one polarisation and positive for another, and that is the widest of several such stretches. But to count as hyperbolic it has to be larger in size than ε₂ in both, and no such range is 0.05 eV wide. Within that stretch it comes nearest at 3.20 eV, where ε is 3.9 + 8.7i along a, 3.6 + 11i along b and −3.2 + 8.5i along c."]}, "run_times": {"this_property": ["r²SCAN single point with independent-particle optics (16 atoms, 225 k-points, 241 bands, k·p interpolation between the k-points): 2.0 min on 16 vCPUs (Intel Xeon)."]}}